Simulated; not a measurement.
{"title": "Selective deposition: binding and first reactions of aniline on AlN(0001), with NH₂ on three in four of the top Al atoms and NH₃ on the rest", "notation": "A star marks what is bound to the surface.", "series": [{"series": "Selective deposition: aniline on each surface", "what_changes": "the surface"}, {"series": "Selective deposition: each inhibitor on AlN(0001), with NH₂ on three in four of the top Al atoms and NH₃ on the rest", "what_changes": "the inhibitor"}], "method": {"slab": "The slab was cut from the bulk crystal, with 4 bilayers, and H on three in four of the back's N atoms, which fills its bands. The lowest 2 bilayers and those H are held. The best arrangements from annealing with the learned potential PET-MAD-S were at most 0.01 eV lower in DFT. For this record DFT relaxed all but the 57 held atoms of the slab's 144 (Al₄₈N₆₀H₃₆), in a periodic cell of 10.75 by 10.75 Å at 120° (1.00 nm²) that is 32.5 Å high.", "dft": "Plane-wave PAW DFT, with a cutoff of 510 eV (around which the plane waves fade out), the Γ point alone, Gaussian smearing of 0.01 eV and a dipole correction. Each gas is one molecule in a box, at the same cutoff. Structures were converged on r²SCAN+rVV10's own forces, to 0.03 eV/Å unless a doubt says otherwise, by our optimiser, in which a learned potential only chooses the next point. Each energy is then a single point with a search for lower electronic states, magnetic ones included. The values in HSE06-D3(BJ), optB88-vdW, rev-vdW-DF2 and ωB97M-V are such single points on r²SCAN+rVV10's structures, and not those methods' own minima or saddles.", "search_for_poses": "Poses of the whole molecule were proposed by the learned potential PET-MAD-S 1.6.0 and another learned potential, from 240 starts and by brief heating. DFT relaxed 7 of the lowest. The bound state is the lowest that stayed whole, of those and of the reactions' own starts, and a lower one may exist.", "search_for_reactions": "The sorts of reaction were chosen by rule, from the molecule's groups and the face's sites. Each was searched with the potential PET-MAD (PET-MAD-S 1.6, learned from r²SCAN without spin), with D3(BJ) added, from many docked starts at a few sites of each kind and from the lowest poses, by climbing from half-made bonds and by driving them. A second search with a learned potential proposed further paths. DFT followed the likeliest paths of the likeliest sorts, going by their tops and by how firmly their products are held. A product is its own path's, and a lower one may lie at another site. A saddle has a negative curvature in DFT, and was followed down on both sides. No barrier was searched for between the gas, the bound state and a path's own start. A lower path, or another reaction altogether, may exist.", "warnings": "The optimiser's points go through the program's interface for dynamics, which can warn of a trajectory's energy whenever the search jumps to an unrelated structure. A real change of electronic state at a given structure shows against its single point, and is then listed as a doubt.", "states": "All of these are r²SCAN+rVV10's, unless a key names another method. An atom's number is its place in the cell, and a bonded neighbour is any atom within about 1.3 times the sum of the covalent radii, which at a saddle can be a mere contact. Energies count from the surface before the step, with any arriving gas far away. An imaginary wavenumber is from DFT's curvature along a direction that the optimiser's model gave, so its size is a lower limit. A slab's gap and edges are those of the whole thin slab at its k-points, surface states and underside included, so they aren't the material's own. Where a molecule has no bound empty level, its LUMO is a state of its box. The dipole is the whole cell's, and is positive where its positive end is on top. Lists of vibrations hold the other atoms still, and so can give a smaller imaginary one. Positions are those of the molecule and the atoms that hold it, with the vacuum along +z."}, "known_errors": ["This method's transition states missed our check against measurements: r²SCAN+rVV10 put 18 of 19, mostly of small molecules on silicon and metals, lower against the gas than experiments do, and was off by 0.38 eV on average (76% of their mean size, or 3.7 decades in a rate at 250 °C), and rev-vdW-DF2 by 0.30 eV (59%). A second check judged r²SCAN+rVV10's mean errors by pass marks that we fixed beforehand. Its measurements are mostly of small molecules, and its desorptions mostly of weakly bound ones, near 200 K. The 55 free-energy barriers to desorption from metals were 22% off, mostly too high, which passes, but is no better than guessing one value for all (rev-vdW-DF2 was 30% off, mostly too low, and misses). Without Au and Ag r²SCAN+rVV10's error is 32%, which would miss. The 31 on bare oxides and graphite were 18% off, which passes (rev-vdW-DF2 was 29% off, and misses). The 20 prefactors of desorption were 1.5 decades off, mostly too high, which only just passes, but is no better than guessing one value for all. The 16 free-energy barriers to a first reaction on metals were 26% off, mostly too low, which misses (rev-vdW-DF2 was 26% off, mostly too low, and misses). The 14 free-energy barriers to a layer's decomposition on metals were 51% off, mostly too high, which misses, and is no better than guessing one value for all (rev-vdW-DF2 was 50% off, and misses). The worst was four times too high, in a perfect layer that left its fragments no free site, and 3 more layers gave no value. The 10 chances that a precursor reacts at a collision were 4.2 decades off, too high in 8, which misses, and is no better than guessing one value for all (rev-vdW-DF2 was 4.0 decades off, too high in 8, and misses). About half of those references are our estimates from the dose that saturates a face, whereas the calculation is for its best site. The 12 chances that H₂ or CH₄ reacts at a collision with a metal were 1.6 decades off, too high in 12, which passes (rev-vdW-DF2 was 1.0 decades off, too high in 10, and passes). The 43 full layers' densities were 27% off, which misses. On metals the outcome was right for 42 of 43 molecules that react on heating, and 18 of 27 that leave whole, which misses. Another 5 of its slowest cases hadn't ended. No rate was checked for a precursor of Mo, Ru or Hf, on a native oxide, or for any precursor on a layer.", "In r²SCAN+rVV10, 39 bound states moved by 0.02 eV on average (1% of the binding), and by 0.2 eV at most. The tops of 34 fastest reactions moved by 0.11 eV (11% of the barrier): four were lower by 0.1 to 0.5 eV, and three were higher, the worst by 0.8 and 1.2 eV. Once a slower reaction's top fell by 0.5 eV, which made it the fastest. Both searches share their potentials and their rules for sites, so they can miss the same path.", "Outside the rates, energies are electronic ones, extrapolated to no smearing, with no zero-point, thermal or entropy terms and no spin–orbit coupling. They hold for this slab and coverage, and the slab's size wasn't varied for this case.", "The face is one ideal slab, without steps, defects or impurities other than any that its description names, and it carries one such molecule in each cell.", "These are calculated steps on ideal slabs, and no forecast of whether or where a film grows, even where the methods agree. A rule that we built on such steps called 22 of 50 published cases of selective deposition rightly (44%), where always saying “no selectivity” gets 25."], "doubts": ["Some of these results are doubtful; see the notes after them."], "binding": {"value": {"quantity": "adsorption energy, which is negative where it binds. With its sign turned it's the barrier to desorption, if none lies in the way of adsorption", "eV": {"r²SCAN+rVV10": -0.66, "HSE06-D3(BJ)": -0.65, "optB88-vdW": -0.74, "rev-vdW-DF2": -0.56, "ωB97M-V": -0.73}, "agreement": "The slab's 5 methods with dispersion agree on the sign, and span 0.18 eV, or 27% of r²SCAN+rVV10's value."}, "relaxed_poses_above_the_lowest_in_r²SCAN+rVV10_eV": "0.00, 0.03, 0.03, 0.03, 0.03, 0.04, 0.09. These are the relaxations' own energies, before any search for a lower magnetic state.", "held_by": "no bond or hydrogen bond, going by distances", "shortest_distances_Å": {"its H to the face's H": 2.3}, "states": {"the surface alone": {"bonded_neighbours_Å": {"H112": "N110 1.01", "H134": "N133 1.01"}, "bader_charges_e": {"H112": 0.34, "H134": 0.37}, "gap_eV": {"r²SCAN+rVV10": 2.88, "HSE06-D3(BJ)": 3.47}, "band_edges_from_the_vacuum_eV": {"r²SCAN+rVV10": {"highest_filled": -5.23, "lowest_empty": -2.35}, "HSE06-D3(BJ)": {"highest_filled": -5.87, "lowest_empty": -2.41}}, "dipole_e_Å": -0.86}, "the free molecule": {"bonded_neighbours_Å": {"N145": "H152 1.01, H153 1.01, C146 1.39", "C150": "H157 1.08, C151 1.39, C149 1.39", "H153": "N145 1.01"}, "bader_charges_e": {"N145": -1.15, "C150": -0.01, "H153": 0.39}, "homo_lumo_gap_eV": {"r²SCAN+rVV10": 4.29, "HSE06-D3(BJ)": 5.05}}, "the bound molecule": {"bonded_neighbours_Å": {"H112": "N110 1.01", "H134": "N133 1.01", "N145": "H152 1.01, H153 1.01, C146 1.38", "C150": "H157 1.08, C151 1.39, C149 1.39", "H153": "N145 1.01"}, "bader_charges_e": {"H112": 0.34, "H134": 0.36, "N145": -1.16, "C150": -0.01, "H153": 0.4, "sum over the atoms from the gas": 0.02}, "gap_eV": {"r²SCAN+rVV10": 2.56, "HSE06-D3(BJ)": 2.97}, "dipole_e_Å": -1.15}}, "vibrations": {"method": "r²SCAN+rVV10, harmonic, with imaginary wavenumbers written as negative", "moving_atoms": "C6H7N", "zero_point_energy_less_the_reactants_eV": 0.02, "wavenumbers_per_cm": [3632, 3532, 3179, 3161, 3155, 3143, 3137, 1655, 1638, 1615, 1527, 1497, 1377, 1363, 1314, 1196, 1175, 1137, 1067, 1045, 1012, 988, 973, 885, 836, 833, 768, 714, 633, 612, 535, 514, 421, 388, 361, 237, 91, 89, 75, 33, 22, 17]}, "positions_Å": "N110 4.48 -1.60 16.93; H112 3.70 -1.08 17.31; N133 7.03 0.03 16.92; H134 7.36 -0.71 17.51; N145 4.06 -0.29 19.97; C146 5.39 0.10 20.03; C147 5.75 1.45 20.04; C148 7.09 1.82 20.14; C149 8.09 0.86 20.22; C150 7.73 -0.48 20.21; C151 6.40 -0.87 20.12; H152 3.42 0.39 19.58; H153 3.90 -1.21 19.60; H154 4.98 2.21 19.98; H155 7.34 2.88 20.15; H156 9.13 1.16 20.30; H157 8.50 -1.25 20.28; H158 6.14 -1.92 20.11"}, "reactions": [{"sort": "condensation of its N–H with the face's N–H group", "equation": "NH₂* + aniline → NHPh* + NH₃", "reacting_bonds": {"where_the_path's_search_began": "in place of an NH₂ bonded to one Al, with the molecule's hydrogen going straight to the NH₂", "bonds_to_form": ["H152–N133", "Al93–N145"], "bonds_to_break": ["N145–H152"], "bonds_free_to_break_or_stay": ["Al93–N133"]}, "outcome": "Two saddles were found on the path. The by-product was then taken away and the rest relaxed by DFT, with no saddle for its leaving searched for.", "doubts": ["Some of these results are doubtful; see the notes after them."], "values": [{"quantity": "barrier, from the bound molecule to the highest saddle", "eV": {"r²SCAN+rVV10": 1.91, "HSE06-D3(BJ)": 1.92, "optB88-vdW": 1.76, "rev-vdW-DF2": 1.74, "ωB97M-V": 1.87}, "agreement": "The slab's 5 methods with dispersion span 0.18 eV, or 9% of r²SCAN+rVV10's value."}, {"quantity": "energy of the highest saddle, from the reactants apart", "eV": {"r²SCAN+rVV10": 1.25, "HSE06-D3(BJ)": 1.27, "optB88-vdW": 1.02, "rev-vdW-DF2": 1.18, "ωB97M-V": 1.14}, "agreement": "The slab's 5 methods with dispersion agree on the sign, and span 0.25 eV, or 20% of r²SCAN+rVV10's value."}, {"quantity": "reaction energy with all the products on the surface, from the reactants apart", "eV": {"r²SCAN+rVV10": 0.01, "HSE06-D3(BJ)": -0.04, "optB88-vdW": -0.05, "rev-vdW-DF2": 0.09, "ωB97M-V": -0.01}, "agreement": "The slab's 5 methods with dispersion disagree on the sign, and span 0.14 eV."}, {"quantity": "reaction energy with the by-product in the gas, from the reactants apart", "eV": {"r²SCAN+rVV10": 0.35, "HSE06-D3(BJ)": 0.28, "optB88-vdW": 0.31, "rev-vdW-DF2": 0.4, "ωB97M-V": 0.33}, "agreement": "The slab's 5 methods with dispersion agree on the sign, and span 0.12 eV, or 34% of r²SCAN+rVV10's value."}, {"quantity": "desorption energy of the by-product, which includes the surface's relaxation afterwards, with no barrier searched for", "eV": {"r²SCAN+rVV10": 0.34, "HSE06-D3(BJ)": 0.32, "optB88-vdW": 0.36, "rev-vdW-DF2": 0.3, "ωB97M-V": 0.34}, "agreement": "The slab's 5 methods with dispersion agree on the sign, and span 0.06 eV, or 18% of r²SCAN+rVV10's value."}], "notes": ["Where two minima follow each other on the path, the saddle between them wasn't located. They can differ in conformation or in bonding."], "states": [{"state": "the path's start", "is": "a minimum", "energy_eV": 1.11, "lengths_Å": {"H152–N133": 3.15, "Al93–N145": 4.84, "N145–H152": 1.02, "Al93–N133": 3.77}, "bonded_neighbours_Å": {"Al93": "N81 1.81, N77 1.81, N80 1.82", "N133": "H135 1.01, H134 1.02, Al90 1.83", "N145": "H153 1.01, H152 1.02, C146 1.38", "H152": "N145 1.02"}, "bader_charges_e": {"Al93": 2.46, "N133": -1.54, "N145": -1.22, "H152": 0.46, "sum over the atoms from the gas": -0.01}, "gap_eV": {"r²SCAN+rVV10": 2.03, "HSE06-D3(BJ)": 2.55}, "dipole_e_Å": -1.2, "other_bonds_since_the_reactants": "Al90–N133 formed, and Al90–N122 parted"}, {"state": "saddle 1", "is": "a saddle", "energy_eV": 1.25, "lengths_Å": {"H152–N133": 2.5, "Al93–N145": 3.63, "N145–H152": 1.02, "Al93–N133": 3.56}, "angles_deg": {"N145–H152–N133": 137, "Al93–N133–H152": 74, "H152–N145–Al93": 89, "N133–Al93–N145": 55}, "imaginary_wavenumber_per_cm": 63, "bonded_neighbours_Å": {"Al93": "N81 1.82, N77 1.82, N80 1.83", "N133": "H135 1.00, H134 1.01, Al90 1.80", "N145": "H152 1.02, H153 1.02, C146 1.39", "H152": "N145 1.02"}, "bader_charges_e": {"Al93": 2.45, "N133": -1.56, "N145": -1.23, "H152": 0.43}, "gap_eV": {"r²SCAN+rVV10": 2.02, "HSE06-D3(BJ)": 2.57}, "dipole_e_Å": -1.13, "other_bonds_since_the_reactants": "Al90–N133 formed, and Al90–N122 parted"}, {"state": "intermediate 1", "is": "a minimum", "energy_eV": 0.76, "lengths_Å": {"H152–N133": 1.6, "Al93–N145": 2.1, "N145–H152": 1.12, "Al93–N133": 3.39}, "other_bonds_since_the_reactants": "Al90–N133 formed, and Al90–N122 parted"}, {"state": "intermediate 2", "is": "a minimum", "energy_eV": 0.75, "lengths_Å": {"H152–N133": 1.64, "Al93–N145": 2.1, "N145–H152": 1.11, "Al93–N133": 3.4}, "bonded_neighbours_Å": {"Al93": "N81 1.87, N80 1.87, N77 1.89, N145 2.10", "N133": "H135 1.01, H134 1.02, Al90 1.85", "N145": "H153 1.05, H152 1.11, C146 1.44, Al93 2.10", "H152": "N145 1.11"}, "bader_charges_e": {"Al93": 2.49, "N133": -1.52, "N145": -1.41, "H152": 0.49}, "gap_eV": {"r²SCAN+rVV10": 2.6, "HSE06-D3(BJ)": 3.17}, "dipole_e_Å": -0.77, "other_bonds_since_the_reactants": "Al90–N133 formed, and Al90–N122 parted"}, {"state": "saddle 2", "is": "a saddle", "energy_eV": 0.75, "lengths_Å": {"H152–N133": 1.54, "Al93–N145": 2.08, "N145–H152": 1.15, "Al93–N133": 3.37}, "angles_deg": {"N145–H152–N133": 168, "Al93–N133–H152": 40, "H152–N145–Al93": 91, "N133–Al93–N145": 53}, "imaginary_wavenumber_per_cm": 154, "bonded_neighbours_Å": {"Al93": "N81 1.87, N80 1.87, N77 1.89, N145 2.08", "N133": "H135 1.01, H134 1.02, Al90 1.86", "N145": "H153 1.04, H152 1.15, C146 1.44, Al93 2.08", "H152": "N145 1.15"}, "bader_charges_e": {"Al93": 2.49, "N133": -1.51, "N145": -1.42, "H152": 0.5}, "gap_eV": {"r²SCAN+rVV10": 2.61, "HSE06-D3(BJ)": 3.18}, "dipole_e_Å": -0.78, "other_bonds_since_the_reactants": "Al90–N133 formed, and Al90–N122 parted"}, {"state": "the path's end", "is": "a minimum", "energy_eV": 0.01, "lengths_Å": {"H152–N133": 1.02, "Al93–N145": 1.91, "N145–H152": 2.26, "Al93–N133": 3.54}, "bonded_neighbours_Å": {"Al93": "N81 1.89, N145 1.91, N80 1.91, N77 1.91", "N133": "H135 1.02, H152 1.02, H134 1.05, Al90 1.93", "N145": "H153 1.04, C146 1.39, Al93 1.91", "H152": "N133 1.02"}, "bader_charges_e": {"Al93": 2.51, "N133": -1.4, "N145": -1.54, "H152": 0.42}, "gap_eV": {"r²SCAN+rVV10": 2.19, "HSE06-D3(BJ)": 2.55}, "dipole_e_Å": -0.93, "other_bonds_since_the_reactants": "Al90–N133 formed, and Al90–N122 parted"}, {"state": "the leaving gas", "is": "a molecule of NH₃", "lengths_Å": {"H152–N133": 1.01}, "bonded_neighbours_Å": {"N133": "H152 1.01, H134 1.01, H135 1.01", "H152": "N133 1.01"}, "bader_charges_e": {"N133": -1.05, "H152": 0.35}, "homo_lumo_gap_eV": {"r²SCAN+rVV10": 6.23, "HSE06-D3(BJ)": 6.76}}, {"state": "the product without its by-product", "bonded_neighbours_Å": {"Al93": "N81 1.89, N145 1.90, N80 1.91, N77 1.92", "N133": "H152 1.02, H135 1.02, H134 1.05, Al90 1.93", "N145": "H153 1.04, C146 1.40, Al93 1.90", "H152": "N133 1.02"}, "bader_charges_e": {"Al93": 2.51, "N133": -1.41, "N145": -1.55, "H152": 0.43}, "gap_eV": {"r²SCAN+rVV10": 2.07, "HSE06-D3(BJ)": 2.42}, "dipole_e_Å": -1.11}], "vibrations_at_its_top": {"method": "r²SCAN+rVV10, harmonic, with imaginary wavenumbers written as negative", "moving_atoms": "C6H12N3", "zero_point_energy_less_the_reactants_eV": 0.03, "wavenumbers_per_cm": [3670, 3559, 3544, 3473, 3429, 3345, 3262, 3183, 3167, 3163, 3150, 3146, 1703, 1640, 1620, 1566, 1527, 1498, 1495, 1379, 1365, 1296, 1226, 1197, 1177, 1164, 1088, 1048, 1016, 989, 971, 933, 894, 839, 835, 810, 764, 755, 735, 712, 689, 634, 620, 605, 576, 563, 539, 536, 520, 427, 418, 386, 281, 270, 246, 199, 160, 109, 101, 72, 35, 19, -20]}, "positions_Å": {"saddle 1": "N77 6.26 -1.56 14.45; N80 8.95 -0.01 14.45; N81 6.28 1.58 14.43; Al90 4.48 1.54 15.10; Al93 7.15 0.01 14.74; N133 4.67 1.39 16.89; H134 3.89 1.08 17.46; H135 5.40 1.79 17.44; N145 7.21 -0.14 18.36; C146 7.91 0.28 19.50; C147 9.01 -0.44 19.99; C148 9.76 0.05 21.04; C149 9.43 1.26 21.64; C150 8.33 1.97 21.18; C151 7.57 1.49 20.12; H152 6.23 0.13 18.37; H153 7.34 -1.12 18.10; H154 9.26 -1.40 19.54; H155 10.60 -0.53 21.40; H156 10.03 1.64 22.46; H157 8.05 2.91 21.64; H158 6.71 2.04 19.76", "the product without its by-product": "N77 6.28 -1.53 14.49; N80 8.93 0.00 14.48; N81 6.28 1.55 14.47; Al90 4.47 1.54 14.96; Al93 7.16 0.03 15.17; N133 4.38 1.44 16.89; H134 3.45 1.01 17.13; H135 4.48 2.37 17.28; N145 7.15 -0.21 17.06; C146 7.21 0.06 18.43; C147 7.77 -0.91 19.31; C148 7.86 -0.71 20.67; C149 7.40 0.46 21.26; C150 6.82 1.41 20.43; C151 6.72 1.22 19.06; H152 5.11 0.83 17.25; H153 7.34 -1.22 17.00; H154 8.11 -1.85 18.90; H155 8.29 -1.49 21.29; H156 7.48 0.62 22.33; H157 6.43 2.33 20.85; H158 6.25 1.98 18.48"}, "notes_on_the_results": {"doubts": ["The path's start lies 1.11 eV above the reactants apart. No path up to it was converged, so a higher saddle may lie there.", "At saddle 1 none of the step's own bonds is clearly forming or breaking: each is either well beyond a bond's length or little changed by the unstable mode, in which H152 moves most. So it's either a very loose saddle or that of another motion on the way, such as a group's turning. Values that rest on it are this path's, and a better path may lie lower."]}}], "rates": {"about": "Rates are by transition-state theory, from each named method's energies on r²SCAN+rVV10's structures, with a value for each temperature. The spread is the range of the methods' logarithms. rev-vdW-DF2 and optB88-vdW are close kin, so their agreement shows little. Gases are ideal, with their translation, rigid rotation, symmetry number and spin. Calculated vibrations are r²SCAN+rVV10's harmonic ones, of the whole molecule and of the surface's light atoms that it engages. A small imaginary one counts as real, and any under 50 cm⁻¹ is raised to that. Every site is taken to cover 0.2 nm², to match the calculated one, to ignore its neighbours and to trap each molecule that strikes it while it's empty. Desorption follows from that by detailed balance. “At once” marks a constant over kT/h, about 10¹³ s⁻¹, where this theory fails and no spread is given. A reaction's rate is how fast an unreacted site is converted for good, if that were its only reaction. A product can fall back until its by-product leaves, or until a further step uses it up, which is assumed to take a second. Only the time that a site spends unreacted is counted, so a rate can exceed that step's. The rate includes the wait for a molecule, so it can't exceed the collisions, and methods that all reach that limit may still differ on the barrier. Tunnelling, other conformers and a weakly bound molecule's free gliding are left out, so the spread isn't the whole error. These are single steps on an ideal face, and not rates of growth.", "celsius": [150, 250, 350, 450], "gas_pressure_Pa": 10, "log10_collisions_with_a_site_per_second": [4.4, 4.4, 4.3, 4.3], "the_whole_molecule": {"vibrations": "calculated", "entropy_of_adsorption_J_per_mol_K_at_250_C_and_1_bar": -163, "desorption": {"log10_prefactor_per_second_at_250_C": 16.7, "arrhenius_activation_energy_eV_at_250_C": {"r²SCAN+rVV10": 0.55, "rev-vdW-DF2": 0.45, "optB88-vdW": 0.63, "HSE06-D3(BJ)": 0.54, "ωB97M-V": 0.62}, "log10_rate_constant_per_second": {"r²SCAN+rVV10": [10.1, 11.4, 12.2, 12.8], "rev-vdW-DF2": [11.2, 12.3, 13.0, "at once"], "optB88-vdW": [9.1, 10.6, 11.6, 12.2], "HSE06-D3(BJ)": [10.2, 11.5, 12.3, 12.9], "ωB97M-V": [9.3, 10.7, 11.7, 12.3], "spread": [2.1, 1.7, 1.4, null]}}, "log10_share_of_sites_taken_if_it_did_not_react": {"r²SCAN+rVV10": [-5.7, -7.0, -7.9, -8.5], "rev-vdW-DF2": [-6.8, -7.9, -8.6, -9.2], "optB88-vdW": [-4.7, -6.2, -7.2, -7.9], "HSE06-D3(BJ)": [-5.8, -7.1, -8.0, -8.6], "ωB97M-V": [-4.8, -6.3, -7.3, -8.0], "spread": [2.1, 1.7, 1.4, 1.3]}}, "reactions": [{"equation": "NH₂* + aniline → NHPh* + NH₃", "vibrations": "calculated", "over_its_transition_state_from_the_bound_molecule": {"log10_prefactor_per_second_at_250_C": 12.0, "arrhenius_activation_energy_eV_at_250_C": {"r²SCAN+rVV10": 1.91, "rev-vdW-DF2": 1.74, "optB88-vdW": 1.76, "HSE06-D3(BJ)": 1.92, "ωB97M-V": 1.87}, "log10_rate_constant_per_second": {"r²SCAN+rVV10": [-10.8, -6.4, -3.5, -1.3], "rev-vdW-DF2": [-8.7, -4.8, -2.1, -0.1], "optB88-vdW": [-8.9, -4.9, -2.2, -0.2], "HSE06-D3(BJ)": [-10.9, -6.5, -3.5, -1.4], "ωB97M-V": [-10.3, -6.0, -3.1, -1.0], "spread": [2.2, 1.7, 1.4, 1.3]}}, "log10_reverse_rate_constant_per_second": {"r²SCAN+rVV10": [-0.1, 2.7, 4.6, 6.0], "rev-vdW-DF2": [1.8, 4.2, 5.9, 7.1], "optB88-vdW": [2.1, 4.4, 6.1, 7.3], "HSE06-D3(BJ)": [-0.9, 2.1, 4.1, 5.5], "ωB97M-V": [1.0, 3.6, 5.4, 6.7], "spread": [3.0, 2.3, 2.0, 1.8]}, "desorption_of_its_by_product": "at once", "log10_chance_that_a_colliding_molecule_reacts_before_it_leaves": {"r²SCAN+rVV10": [-20.9, -17.8, -15.7, -14.1], "rev-vdW-DF2": [-20.0, -17.1, -15.1, -13.6], "optB88-vdW": [-18.0, -15.5, -13.8, -12.5], "HSE06-D3(BJ)": [-21.1, -18.0, -15.8, -14.2], "ωB97M-V": [-19.6, -16.7, -14.8, -13.4], "spread": [3.1, 2.5, 2.0, 1.7]}, "log10_rate_per_site_per_second": {"r²SCAN+rVV10": [-16.5, -13.4, -11.3, -9.8], "rev-vdW-DF2": [-15.6, -12.7, -10.7, -9.3], "optB88-vdW": [-13.6, -11.1, -9.4, -8.2], "HSE06-D3(BJ)": [-16.6, -13.6, -11.5, -9.9], "ωB97M-V": [-15.1, -12.4, -10.4, -9.0], "spread": [3.0, 2.5, 2.1, 1.7]}}]}, "notes_on_the_results": {"doubts": ["The slab is undoped, so the field of the crystal's spontaneous polarisation isn't screened by carriers. Its lowest empty level lies at its back, which narrows its gap and can take an adsorbate's electron."]}, "run_times": ["placing of the adsorbate's starts, by geometry alone: 4 s on 4 vCPUs (AMD EPYC).", "relaxations with a learned potential, and not DFT, 2 runs (158 atoms): 1 to 55 s each on one shared H100.", "anneals by molecular dynamics, and relaxations with a learned potential, and not DFT, 3 runs (154 to 158 atoms): 49 to 67 s each on one shared H100.", "search for poses with the learned potential PET-MAD-S 1.6.0 and D3 (158 atoms): 1,891 s on 16 vCPUs (AMD EPYC).", "r²SCAN+rVV10 relaxation, with the learned potential PET-MAD choosing the steps, 14 runs (144 to 158 atoms): 23 to 126 s each on 16 vCPUs (AMD EPYC, Intel Xeon).", "r²SCAN+rVV10 single point, with a search for lower electronic states, 17 runs (144 to 158 atoms): 38 to 111 s each on 16 vCPUs (AMD EPYC, Intel Xeon).", "r²SCAN+rVV10 relaxation of a molecule in the DFT code, with the learned potential PET-MAD choosing the steps, 3 runs (4 to 14 atoms): 14 to 25 s each on 8 vCPUs (AMD EPYC).", "r²SCAN+rVV10 single point of a molecule in the DFT code, with a search for lower electronic states, 3 runs (4 to 14 atoms): 12 to 47 s each on 8 vCPUs (AMD EPYC).", "search for the step's paths with the learned potential PET-MAD and D3(BJ) (158 atoms): 5,230 s on 16 vCPUs (AMD EPYC).", "first guesses at the step's saddles with the learned potential PET-MAD and D3(BJ) (158 atoms): 700 s on 16 vCPUs (AMD EPYC).", "searches for saddles and their ends with a learned potential, and not DFT, 3 runs (158 atoms): 49 to 912 s each on one shared H100.", "turning groups about their bonds, with no energies: 3 s on 4 vCPUs (AMD EPYC).", "checks of the proposed structures with the learned potential PET-MAD and D3(BJ) (158 atoms): 491 s on 8 vCPUs (AMD EPYC).", "r²SCAN+rVV10 search for saddles and their ends in the DFT code, with the learned potential PET-MAD choosing the steps, 2 runs (158 atoms): 982 to 1,882 s each on 16 vCPUs (AMD EPYC).", "rev-vdW-DF2 single point of a molecule in the DFT code, with a search for lower electronic states, 3 runs (4 to 14 atoms): 12 to 17 s each on 8 vCPUs (AMD EPYC, Intel Xeon).", "optB88-vdW single point of a molecule in the DFT code, with a search for lower electronic states, 3 runs (4 to 14 atoms): 11 to 16 s each on 8 vCPUs (AMD EPYC).", "HSE06-D3(BJ) single point of a molecule in the DFT code, with a search for lower electronic states, 3 runs (4 to 14 atoms): 13 to 32 s each on 8 vCPUs (AMD EPYC, Intel Xeon).", "ωB97M-V single point of a molecule in the DFT code, with a search for lower electronic states, 3 runs (4 to 14 atoms): 33 to 78 s each on 8 vCPUs (AMD EPYC).", "rev-vdW-DF2 single point, with a search for lower electronic states, 3 runs (144 to 158 atoms): 28 to 38 s each on 16 vCPUs (AMD EPYC).", "optB88-vdW single point, with a search for lower electronic states, 3 runs (144 to 158 atoms): 27 to 35 s each on 16 vCPUs (AMD EPYC).", "HSE06-D3(BJ) single point, with a search for lower electronic states, 2 runs (144 to 158 atoms): 12 to 23 s each on one H200.", "ωB97M-V single point, with a search for lower electronic states, 2 runs (144 to 158 atoms): 23 to 29 s each on one H200.", "rev-vdW-DF2 single points on 4 structures in the DFT code, with a search for lower electronic states (158 atoms): 223 s on 16 vCPUs (Intel Xeon).", "optB88-vdW single points on 4 structures in the DFT code, with a search for lower electronic states (158 atoms): 123 s on 16 vCPUs (AMD EPYC).", "HSE06-D3(BJ) single points on 4 structures in the DFT code, with a search for lower electronic states (158 atoms): 69 s on one H200.", "ωB97M-V single points on 4 structures in the DFT code, with a search for lower electronic states (158 atoms): 75 s on one H200.", "rev-vdW-DF2 single points on 6 structures in the DFT code, with a search for lower electronic states (158 atoms): 269 s on 16 vCPUs (AMD EPYC).", "optB88-vdW single points on 6 structures in the DFT code, with a search for lower electronic states (158 atoms): 285 s on 16 vCPUs (AMD EPYC).", "HSE06-D3(BJ) single points on 6 structures in the DFT code, with a search for lower electronic states (158 atoms): 100 s on one H200.", "ωB97M-V single points on 6 structures in the DFT code, with a search for lower electronic states (158 atoms): 124 s on one H200.", "r²SCAN+rVV10 force constants by finite differences in the DFT code, 12 runs (144 to 158 atoms): 189 to 1,167 s each on 16 vCPUs (AMD EPYC, Intel Xeon).", "r²SCAN+rVV10 force constants by finite differences in the DFT code, 2 runs (4 to 14 atoms): 59 to 442 s each on 8 vCPUs (AMD EPYC).", "HSE06-D3(BJ) single point, with a search for lower electronic states (154 atoms): 119 s on 16 vCPUs (AMD EPYC).", "ωB97M-V single point, with a search for lower electronic states (154 atoms): 1,045 s on 16 vCPUs (Intel Xeon)."]}